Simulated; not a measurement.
{"formula": "Cs2NaPuCl6", "space_group": "Fm-3m", "property": "relaxed structure and formation energy", "method": {"name": "r²SCAN+rVV10", "program": "dft", "known_error": "On compounds of Pa to Cm in our tests, with or without rVV10, it missed over 50 measured formation enthalpies by 0.07 to 0.08 eV per atom and 147 volumes by 2.2% on average."}, "notes": ["A learned potential took the relaxation's first steps, and DFT finished it. No distortion of lower symmetry was looked for, except any that an order of spins or orbitals brings, so the crystal may be unstable against one.", "In our tests the cohesive energies of Th to Cm missed by up to 1 eV per atom.", "The density takes Pu's mass number as 244.", "The formation energy is relative to bcc Cs, bcc Na, distorted δ-Pu (not its usual form, antiferromagnetic in r²SCAN+rVV10, unlike the real metal) and Cl₂ molecules.", "A partly filled 5f shell has several states in r²SCAN, and a calculation can end in one that is up to 0.1 eV per atom above the lowest, with another gap and another ranking of the magnetic orders.", "The moments on plutonium are the spins alone, without the orbital moment, which opposes the spin and is usually as large or larger. The real moments on plutonium, and their order, may be quite different, or they may vanish. With five 5f electrons plutonium's real moment is about 1 μB at most, and with six it is zero, so a larger spin here doesn't mean a larger real moment.", "Plutonium has no stable isotope, so this crystal is radioactive.", "r²SCAN+rVV10 can choose the wrong magnetic order, or give one to a crystal that really has none."], "caution": "Some of these results are doubtful; see the notes after them.", "values": {"formation_energy_eV_per_atom": -2.423, "cohesive_energy_eV_per_atom": 3.85, "band_gap_eV": 1.15, "gap_is_direct": true, "least_direct_gap_eV": 1.15, "density_g_per_cm3": 3.96, "volume_Å3_per_atom": 31.3, "magnetic_order": "ferromagnetic", "kind_of_order_is_decided_in_this_method": false, "net_moment_μB_per_formula_unit": 5.0, "dimensions_of_bonding": 3, "is_polar": false, "nearest_neighbours_Å": {"Na–Cl": 2.69, "Pu–Cl": 2.69, "Cs–Cl": 3.81}, "neighbours": {"Cs": "12 Cl at 3.81 Å [CsCl₁₂ cuboctahedron]", "Na": "6 Cl at 2.69 Å [NaCl₆ octahedron]", "Pu": "6 Cl at 2.69 Å [PuCl₆ octahedron]", "Cl": "1 Na at 2.69 Å, 1 Pu at 2.69 Å and 4 Cs at 3.81 Å"}}, "measured": ["Measured: formation enthalpy -2292 kJ/mol (ideal cryolite (elpasolite), cubic, single crystal, 298 K, solution calorimetry with thermochemical cycle)."], "structure": {"cell": {"a": 10.778}, "sites": [["Cs", "8c", 0.25, 0.25, 0.25], ["Na", "4a", 0, 0, 0], ["Pu", "4b", 0.5, 0.5, 0.5], ["Cl", "24e", 0.25, 0, 0]], "relaxed_in": "r²SCAN+rVV10", "before_relaxation": {"source": "a calculated one from the Alexandria database", "space_group": "Fm-3m", "cell": {"a": 11.024}, "sites": [["Cs", "8c", 0.25, 0.25, 0.25], ["Na", "4a", 0, 0, 0], ["Pu", "4b", 0.5, 0.5, 0.5], ["Cl", "24e", 0.254, 0, 0]]}}, "notes_on_the_results": {"notes": ["Through its 6 Cl, Na shares corners with 6 Pu. Through its 6 Cl, Pu shares corners with 6 Na. That count leaves out Cs.", "No energy above the hull was calculated in this method.", "The magnetic order is undecided, since the lowest states are too close to rank with confidence. The spins lie 7.6 Å or more apart and hardly couple, so they would be paramagnetic at all but the lowest temperatures.", "An order of the f orbitals strains the crystal by up to 0.2%, which is averaged out in the structure that is given.", "The band gap is direct, at X. Both edges of the gap belong to the majority spin. r²SCAN puts the filled 5f levels of plutonium too high and the empty ones too low, so the real gap may be much wider than r²SCAN's, as it was by 1.5 to 2 eV in our tests of three dioxides.", "The f electrons can settle in several states here, and a plain start needn't reach the lowest. So after a first relaxation and search of the magnetic orders, the DFT code searched for it, on coarse settings and with no symmetry imposed. The r²SCAN+rVV10 structure and order were then found again, starting from that search's orbitals, which may have less symmetry than the structure that is given. A lower state may still exist, as in a larger cell. Each search of the orbitals was also tried with a negligible U, of 10⁻⁶ eV, which can change where it ends. The crystal isn't compared with competing phases, since their orbitals weren't searched in that way. The ground state wasn't run with spin–orbit coupling, since such a run can't be started from chosen orbitals here."]}, "run_times": {"relaxation_and_ground_state": ["The learned potential PET-OMat, first guess at the structure, which DFT may not use (10 atoms): 11 s on 4 vCPUs (AMD EPYC).", "r²SCAN+rVV10 single point, 8 runs (spin-polarised): from 31 s (10 atoms, 3×3×3 k-mesh) to 10 min (10 atoms, 72 k-points) on 4 vCPUs (Intel Xeon), summing to 22 min.", "r²SCAN+rVV10 single point, 6 runs (spin-polarised): from 20 s to 40 s (both of those: 20 atoms, 32 k-points, light settings) on 16 vCPUs, summing to 3.1 min.", "r²SCAN+rVV10 single point, 7 runs (spin-polarised): from 92 s (10 atoms, 3×3×3 k-mesh, light settings) to 3.6 min (20 atoms, 16 k-points, light settings) on 8 vCPUs (Intel Xeon), summing to 16 min.", "r²SCAN+rVV10 relaxation, 5 runs (spin-polarised): from 38 s (10 atoms, 7×7×7 k-mesh, 2 steps) to 3.5 min (20 atoms, 64 k-points, 2 steps) on 16 vCPUs, summing to 7.4 min.", "r²SCAN+rVV10 relaxation, 2 runs (10 atoms, 3×3×3 k-mesh, spin-polarised, 6 steps): 1.9 to 2.4 min each on 4 vCPUs (Intel Xeon).", "r²SCAN+rVV10 relaxation, 3 runs (10 atoms, spin-polarised): from 5.4 min (3×3×3 k-mesh, 8 steps) to 13 min (5×5×5 k-mesh, 2 steps) on 8 vCPUs (Intel Xeon), summing to 25 min.", "r²SCAN+rVV10 search for the lowest filling of the orbitals, 2 runs (20 atoms, 4 k-points, spin-polarised, light settings): 2.2 to 2.3 min each on 8 vCPUs (Intel Xeon).", "r²SCAN+rVV10 search for the lowest filling of the orbitals, 4 runs (spin-polarised, light settings): from 1.7 min (10 atoms, 2×2×2 k-mesh) to 17 min (20 atoms, 4 k-points) on 4 vCPUs (Intel Xeon), summing to 24 min.", "r²SCAN+rVV10 single point with band energies, 2 runs (10 atoms, 128 k-points, spin-polarised): 10 min (bands at 89 k-points) and 18 min (bands at 82 k-points) on 4 vCPUs (Intel Xeon).", "Together these used 14 vCPU-hours."]}}